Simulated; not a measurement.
{"formula": "RbNiCrF6", "space_group": "P312", "property": "effective masses", "method": {"name": "r²SCAN+U without spin–orbit coupling or phonons, as the bare bands' conductivity masses, averaged over each edge's carriers at 300 K", "program": "The DFT code and BoltzTraP2 26.3.1"}, "notes": ["A carrier's mass is the harmonic mean over directions.", "The distance to the next band is the least at one k-point, among the states within 0.1 eV of the edge.", "A density-of-states mass is that of one band with both spins which would hold as many carriers.", "The moments are held in their order, which a real crystal may have lost at 300 K. Another order, even of nearly the same energy, can halve or double a heavy mass.", "These masses can depend strongly on the U, and with the same U two codes differed by a quarter in one of our tests. Real carriers in such a crystal may hop as small polarons, which are left out.", "Coordinates of k are in the reciprocal axes of the conventional cell.", "The remaining notes are on the crystal's structure and ground state.", "In our tests on five chlorides and bromides, the gap in r²SCAN with a U was up to 1.5 eV too narrow. We have tested no fluoride, whose gap may be several eV too narrow.", "r²SCAN+U can choose the wrong magnetic order, or give one to a crystal that really has none."], "caution": "Some of these results are doubtful; see the notes after them.", "values": {"electron_mass_mₑ": 18, "electron_masses_by_direction_mₑ": {"in the ab plane": 17, "along c": 19}, "electron_density_of_states_mass_mₑ": 12, "effective_density_of_conduction_states_at_300_K_per_cm3": 1.1e+21, "conduction_bottom_at": "near k = (0.33, 0.33, 0.34)", "distance_to_the_next_conduction_band_of_its_spin_eV": 0.01, "distance_to_the_conduction_bottom_of_the_other_spin_eV": 0.9, "hole_mass_mₑ": 32, "hole_masses_by_direction_mₑ": {"in the ab plane": 28, "along c": 45}, "hole_density_of_states_mass_mₑ": 17, "effective_density_of_valence_states_at_300_K_per_cm3": 1.8e+21, "valence_top_at": "near k = (0.33, 0.33, 0.34)", "distance_to_the_next_valence_band_of_its_spin_eV": 0.01, "distance_to_the_valence_top_of_the_other_spin_eV": 1.09}, "structure": {"cell": {"a": 5.225, "c": 6.148}, "sites": [["Rb", "1a", 0, 0, 0], ["Ni", "1d", "1/3", "2/3", 0.5], ["Cr", "1f", "2/3", "1/3", 0.5], ["F", "6l", 0.3782, 0.0137, 0.3258]], "relaxed_in": "r²SCAN+U (U = 2.4 eV on Ni and 1 eV on Cr)", "starting_structure": "a calculated one from the Alexandria database"}, "ground_state": {"method": "r²SCAN+U", "program": "dft", "energy_above_hull_meV_per_atom": 17, "magnetic_order": "ferrimagnetic", "kind_of_order_is_decided_in_this_method": false}, "notes_on_the_results": {"notes": ["The remaining notes are on the crystal's structure and ground state.", "The crystal lies 17 meV per atom above another structure of this formula, one from the Materials Project in space group Imma.", "The magnetic order is undecided, since the lowest states are too close to rank with confidence."], "on_the_method": {"known_error": "We have no test on magnets or on bands as narrow as its electrons' and holes', whose masses depend strongly on the functional and the U, and whose real carriers often hop as small polarons."}}, "run_times": {"this_property": ["r²SCAN+U single point with band energies, 3 runs (9 atoms, 294 k-points, spin-polarised): from 17 s (bands at 55 k-points) to 35 s (bands at 320 k-points) on 16 vCPUs (Intel Xeon), summing to 72 s.", "r²SCAN+U single point with band energies, 2 runs (9 atoms, 294 k-points, spin-polarised): 29 s (bands at 2 k-points) and 48 s (bands at 39 k-points) on 4 vCPUs (Intel Xeon).", "BoltzTraP2, band interpolation and Boltzmann transport (9 atoms, 6 bands, 62 irreducible k-points): 5 s on 4 vCPUs (Intel Xeon).", "Together these used 25 vCPU-minutes."]}}